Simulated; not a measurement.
{"formula": "Ti4N3", "space_group": "Cmmm", "property": "surface energy and work function", "of": {"face": "(1 1 0)", "termination": "half a plane of N, with 2 Ti at 1.25 Å beneath it as cut"}, "method": {"name": "r²SCAN on a slab", "program": "dft", "known_error": "In our r²SCAN tests, work functions were 0.2 eV too low on average and up to 0.7 (37 faces of 16 crystals), and five elements' mean surface energies within 21% of measurement; compounds' are untested."}, "notes": ["The surface stress is rough: in our test on one face of a metal, it went from 0.8 to 1.9 N/m with the mesh and the thickness.", "The cut leaves half of one plane on each side, and a face that ends in a whole plane can have very different values.", "The cut breaks 38.8 Ti–Ti (2.98 to 3.11 Å) and 19.4 Ti–N (2.10 to 2.11 Å) bonds per nm², for the two new faces together.", "The slab is bare and stoichiometric. A learned potential (PET-OMat) chose its cut and starting positions, from which r²SCAN relaxed it. A reconstruction may have been missed, and no other thickness was tried."], "values": {"surface_energy_J_per_m2": 2.77, "work_function_eV": 4.88, "tensile_surface_stress_averaged_over_directions_N_per_m": 1.3, "outer_atoms_move_out_from_slab_middle_A": {"N": -0.16}}, "structure": {"cell": {"a": 5.959, "b": 8.399, "c": 2.999}, "sites": [["Ti", "4g", 0.2607, 0, 0], ["Ti", "4j", 0, 0.2551, 0.5], ["N", "2c", 0.5, 0, 0.5], ["N", "4e", 0.25, 0.25, 0]], "relaxed_in": "r²SCAN", "starting_structure": "a calculated one from the Alexandria database", "slab": {"atoms": 42, "thickness_A": 14.6, "surface_cell": {"a": 5.15, "b": 6.0, "gamma": 90.0}}}, "ground_state": {"method": "r²SCAN", "program": "dft", "energy_above_hull_meV_per_atom": 14, "magnetic_order": "none"}, "notes_on_the_results": {"notes": ["Another cut of this face gives 2.92 J/m², as the mean of its two sides."]}, "run_times": {"this_property": ["The learned potential PET-OMat, first guess at the structure, which DFT may not use (7 atoms): 7 s on 4 vCPUs (AMD EPYC).", "The learned potential PET-OMat, screening and relaxations of candidate slabs, 3 runs (at most 112 atoms): from 48 s (1 face) to 2.6 min (13 faces) on 16 vCPUs (AMD EPYC), summing to 4.5 min.", "r²SCAN relaxation in a fixed cell, 4 runs (cell with vacuum): from 23 s (21 atoms, 91 k-points, 5 steps) to 48 s (42 atoms, 49 k-points, 6 steps) on 16 vCPUs (AMD EPYC), summing to 2.3 min.", "r²SCAN single point, 8 runs: from 12 s (7 atoms, 2,926 k-points) to 48 s (42 atoms, 110 k-points, cell with vacuum) on 16 vCPUs (AMD EPYC), summing to 3.8 min.", "Together these used 2.8 vCPU-hours.", "These runs were for 4 cuts of its faces together."]}}